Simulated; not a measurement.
{"material": "amorphous SiO₂/largely crystalline HfO₂ with an oxide layer of 75% Zr and 25% Hg", "family": "dipole layers between amorphous silica and largely crystalline hafnia", "design": {"dopant": "Zr", "codopant": "Hg", "share": 25}, "added_cations_1e14_per_cm2": {"Hg": 1.81, "Zr": 5.44}, "method": "Learned potentials made this structure. NEP89 quenched the two films, and PET-MAD relaxed them, and then, with every mass set to 25 u, melted the middle of the stack at 5000 K, held it at 3200 K for 4.5 ps, cooled it to 1400 K in 9 ps and then to 100 K, and relaxed it. r²SCAN at 500 eV (PAW, Γ point, dipole correction) then relaxed it for up to 12 steps, towards 0.12 eV/Å. Atoms tagged 0 stayed where the potentials put them, and those tagged 2 moved as one body. The undoped stacks' and crystalline oxides' values were calculated beforehand in the DFT code, with the same PAW files. A threshold shift is the vacuum step of a blank, which is the same stack with a layer of HfO₂, less this stack's.", "check_against_measurements": "This method missed its check: for six elements, differences between mean shifts were 0.32 V off, where 0.25 was allowed and predicting no change gives 0.44. That supports a large change's direction, and not its size. The other quantities are unchecked. No measured shift was compared for Hg. No measured shift was compared for Zr.", "limits": "There is no silicon channel, gate metal or fixed charge, and the layer was put at the interface by hand. The potentials have no explicit long-range electrostatics. PET-MAD's energies favour large dipoles more than r²SCAN's do, so it probably exaggerates differences between layers. The slab's free faces can set its gap. The melt's height is fixed by an assumed volume for each oxide, which the added thickness mostly repeats.", "note": "This is one small glass. Its step scatters from glass to glass by 0.6 to 1.2 V, depending on the layer, so only the mean of many is a prediction. A state's shares are as the DFT code divides it among the atoms, and another division would give other shares.", "zero_of_the_shifts": "The blank only adds HfO₂ to HfO₂, which should shift nothing, yet its vacuum step lies 0.26 ± 0.05 V from that of the stack with no layer, for an unknown cause. So the zero of these shifts is unsure by about that much, and those from the blank were mostly more negative than the measured ones.", "threshold_shift_of_all_cells_V": {"mean": -0.465, "standard_error": 0.078, "cells": 104, "mean_from_the_stack_with_no_layer": -0.166}, "r2SCAN": {"vacuum_step_hafnia_less_silica_eV": -1.226, "slab_gap_eV": 3.521, "highest_filled_state_shares": {"O": 0.86, "Si": 0.02, "Hf": 0.01, "Zr": 0.01, "Hg": 0.1}, "lowest_empty_state_shares": {"O": 0.35, "Si": 0.05, "Hf": 0.02, "Zr": 0.0, "Hg": 0.57}, "threshold_shift_V": -0.599, "largest_force_left_eV_per_angstrom": 1.243, "dopants": {"Hg": {"effective_coordination_number": 2.36, "oxygen_bond_angstrom": 2.333, "share_of_its_oxygens_on_Si": 1.0, "share_of_its_oxygens_on_Hf": 0.5}, "Zr": {"effective_coordination_number": 5.07, "oxygen_bond_angstrom": 2.077, "share_of_its_oxygens_on_Si": 0.25, "share_of_its_oxygens_on_Hf": 0.75}}, "Si_O_Si_bridges": 41, "oxygens_on_one_Si": 13, "O_O_bonds": 1}, "structure_from_the_learned_potentials": {"cell_angstrom": [10.5, 10.5, 29.0], "elements": "O Si O O O O O O Si Si O O O Si O O O Si O O Si O O O Si Si O Si Si Si Si O O O O O O Si Si O Si O Si O O O O O Si Si O O O Si O O O Si O O Si O Si O O Si Si O O O O O Hf O O O Hf O O O O O O O O O Hf O Hf O O O O O O O Hf O O O O O Hf O Hf O O O Hf O Hf Hf Hf O O O Hf O Hf Hf O O O Hf Hf O Hf O Hf O O Hf O O O Hf O Hf Hf Hf O Hf O O O O Zr O Zr O O O O Hg O Zr O Zr Hg O Zr O O O O Zr", "tags": "1100001100011111010100011011000110001000100101011100010010010101011010002121112222112222121221221112211112122222121211112112212221221111121221111111111111111111111111", "positions_angstrom": [[0.479, 2.754, 9.96], [0.722, 1.26, 9.365], [7.84, 9.416, 5.707], [8.157, 5.403, 7.496], [1.144, 0.239, 5.954], [3.814, 4.537, 5.694], [6.157, 8.728, 10.487], [6.772, 0.85, 9.741], [5.002, 1.686, 6.229], [2.759, 5.348, 6.657], [5.724, 2.92, 5.483], [4.331, 0.737, 15.187], [4.424, 4.453, 12.468], [2.896, 0.038, 14.871], [9.246, 3.977, 12.295], [6.366, 0.0, 13.215], [7.448, 3.324, 9.005], [9.741, 5.181, 11.375], [1.737, 1.59, 8.076], [2.985, 8.906, 15.202], [8.158, 5.497, 5.869], [0.932, 2.723, 5.756], [3.029, 6.828, 6.075], [9.172, 5.07, 9.846], [9.736, 8.244, 11.815], [9.995, 9.21, 8.759], [9.678, 8.614, 10.202], [1.48, 3.532, 11.009], [6.322, 9.556, 6.273], [4.019, 7.942, 6.691], [8.679, 4.283, 8.547], [5.029, 5.452, 10.092], [9.43, 6.652, 11.939], [1.177, 5.092, 6.556], [6.14, 9.698, 7.891], [0.122, 8.522, 5.711], [2.965, 3.721, 10.437], [4.744, 5.787, 8.553], [5.435, 4.437, 5.938], [9.903, 0.354, 8.809], [4.813, 4.726, 14.061], [5.652, 0.36, 5.613], [0.051, 3.935, 6.334], [3.79, 5.691, 14.929], [9.838, 3.474, 7.728], [5.334, 2.87, 10.375], [8.956, 8.503, 7.747], [1.308, 0.494, 10.726], [1.308, 0.906, 12.368], [6.227, 2.286, 9.166], [4.578, 7.365, 8.128], [5.369, 8.294, 5.859], [9.338, 4.465, 5.38], [7.504, 9.461, 13.758], [8.583, 6.984, 5.469], [2.973, 9.179, 6.6], [1.546, 2.561, 12.314], [1.333, 9.26, 6.558], [5.412, 1.902, 7.775], [6.222, 4.557, 16.635], [9.041, 8.372, 6.125], [8.102, 10.43, 14.931], [1.845, 1.586, 6.456], [8.557, 9.036, 12.593], [5.596, 4.886, 7.5], [4.449, 4.128, 10.909], [6.377, 9.827, 9.469], [3.397, 1.702, 6.046], [7.796, 2.83, 14.439], [3.217, 5.222, 8.24], [0.969, 8.95, 8.114], [6.674, 5.241, 5.239], [6.479, 7.719, 23.334], [2.926, 3.061, 16.524], [10.435, 5.98, 23.708], [3.125, 2.443, 20.24], [8.112, 7.673, 19.201], [1.336, 3.772, 18.563], [2.377, 9.476, 23.755], [5.182, 9.468, 23.704], [2.696, 4.221, 21.931], [10.476, 4.232, 21.744], [3.991, 9.536, 20.074], [9.604, 2.498, 20.104], [2.378, 5.97, 23.749], [7.952, 0.722, 21.944], [6.478, 0.719, 23.331], [7.624, 9.473, 23.761], [9.973, 4.336, 19.386], [10.482, 0.723, 21.748], [6.444, 8.976, 19.257], [10.428, 2.484, 23.698], [2.702, 0.721, 21.94], [1.558, 0.621, 15.628], [5.232, 7.713, 21.746], [7.954, 7.726, 21.95], [6.643, 6.427, 15.873], [4.509, 1.084, 18.326], [7.907, 0.802, 18.887], [5.225, 4.218, 21.738], [2.372, 2.475, 23.75], [10.186, 7.382, 18.384], [6.114, 0.59, 19.551], [1.268, 9.741, 19.87], [2.721, 0.641, 19.407], [10.484, 7.737, 21.755], [5.046, 7.197, 17.116], [7.948, 4.227, 21.938], [3.816, 5.97, 22.221], [7.619, 2.472, 23.749], [9.066, 5.976, 22.234], [1.228, 4.225, 23.328], [2.789, 4.377, 19.68], [5.231, 0.715, 21.743], [10.407, 0.893, 13.207], [5.181, 5.964, 23.7], [4.826, 7.697, 19.205], [9.619, 1.954, 16.058], [3.128, 7.18, 16.218], [6.26, 1.479, 14.624], [5.177, 2.471, 23.697], [6.14, 5.644, 14.025], [7.905, 3.99, 18.618], [1.234, 7.726, 23.338], [1.228, 0.725, 23.332], [1.242, 5.722, 20.029], [3.817, 9.472, 22.226], [7.624, 5.969, 23.759], [9.062, 2.476, 22.224], [8.961, 5.97, 20.162], [10.434, 9.484, 23.719], [3.812, 2.472, 22.22], [1.389, 6.327, 16.371], [9.921, 4.296, 17.3], [1.15, 1.294, 18.35], [8.078, 3.561, 16.542], [6.272, 2.453, 20.188], [6.474, 4.22, 23.326], [9.858, 0.489, 19.315], [9.07, 9.476, 22.238], [2.702, 7.724, 21.943], [6.297, 4.339, 19.715], [2.812, 7.736, 18.298], [8.452, 5.424, 15.586], [0.667, 8.673, 12.377], [9.827, 10.021, 17.57], [1.193, 7.713, 19.595], [3.887, 6.072, 20.17], [4.772, 2.877, 16.95], [6.792, 8.124, 14.403], [4.589, 4.093, 18.642], [2.522, 0.219, 13.216], [6.589, 1.921, 16.564], [5.107, 7.813, 12.966], [6.448, 6.422, 19.528], [0.972, 2.851, 16.686], [9.081, 9.266, 20.164], [9.93, 6.682, 16.413], [2.632, 8.071, 12.389], [10.064, 8.31, 15.349], [10.049, 10.292, 15.721], [7.935, 7.325, 17.229], [0.598, 3.687, 14.833], [0.878, 5.003, 11.269], [5.024, 3.214, 14.659], [9.754, 2.771, 13.834]]}, "structure_after_r2SCAN": {"cell_angstrom": [10.5, 10.5, 29.0], "elements": "O Si O O O O O O Si Si O O O Si O O O Si O O Si O O O Si Si O Si Si Si Si O O O O O O Si Si O Si O Si O O O O O Si Si O O O Si O O O Si O O Si O Si O O Si Si O O O O O Hf O O O Hf O O O O O O O O O Hf O Hf O O O O O O O Hf O O O O O Hf O Hf O O O Hf O Hf Hf Hf O O O Hf O Hf Hf O O O Hf Hf O Hf O Hf O O Hf O O O Hf O Hf Hf Hf O Hf O O O O Zr O Zr O O O O Hg O Zr O Zr Hg O Zr O O O O Zr", "tags": "1100001100011111010100011011000110001000100101011100010010010101011010002121112222112222121221221112211112122222121211112112212221221111121221111111111111111111111111", "positions_angstrom": [[0.402, 2.719, 9.918], [0.714, 1.248, 9.319], [7.84, 9.416, 5.707], [8.157, 5.403, 7.496], [1.144, 0.239, 5.954], [3.814, 4.537, 5.694], [6.485, 8.589, 10.387], [6.805, 0.824, 9.738], [5.002, 1.686, 6.229], [2.759, 5.348, 6.657], [5.724, 2.92, 5.483], [4.426, 0.88, 15.045], [4.237, 4.422, 12.346], [3.026, 0.128, 14.687], [9.29, 3.996, 12.1], [6.358, -0.069, 12.949], [7.448, 3.324, 9.005], [9.837, 5.23, 11.262], [1.737, 1.59, 8.076], [3.132, 9.017, 15.041], [8.158, 5.497, 5.869], [0.932, 2.723, 5.756], [3.029, 6.828, 6.075], [9.21, 5.167, 9.769], [9.843, 8.262, 11.77], [9.995, 9.21, 8.759], [9.717, 8.579, 10.174], [1.459, 3.481, 10.907], [6.322, 9.556, 6.273], [4.019, 7.942, 6.691], [8.679, 4.283, 8.547], [5.009, 5.4, 10.08], [9.607, 6.666, 11.933], [1.177, 5.092, 6.556], [6.14, 9.698, 7.891], [0.122, 8.522, 5.711], [2.943, 3.538, 10.304], [4.744, 5.787, 8.553], [5.435, 4.437, 5.938], [9.903, 0.354, 8.809], [4.948, 4.732, 13.791], [5.652, 0.36, 5.613], [0.051, 3.935, 6.334], [4.136, 5.771, 14.772], [9.838, 3.474, 7.728], [5.343, 2.815, 10.362], [8.956, 8.503, 7.747], [1.362, 0.461, 10.628], [1.348, 0.797, 12.261], [6.247, 2.258, 9.149], [4.578, 7.365, 8.128], [5.369, 8.294, 5.859], [9.338, 4.465, 5.38], [7.47, 9.405, 13.549], [8.583, 6.984, 5.469], [2.973, 9.179, 6.6], [1.414, 2.506, 12.226], [1.333, 9.26, 6.558], [5.412, 1.902, 7.775], [6.353, 4.53, 16.295], [9.041, 8.372, 6.125], [8.096, 10.442, 14.666], [1.845, 1.586, 6.456], [8.609, 9.015, 12.476], [5.596, 4.886, 7.5], [4.388, 4.043, 10.807], [6.443, 9.803, 9.446], [3.397, 1.702, 6.046], [7.932, 2.795, 14.082], [3.217, 5.222, 8.24], [0.969, 8.95, 8.114], [6.674, 5.241, 5.239], [6.638, 7.597, 22.92], [3.077, 3.192, 16.264], [10.594, 5.859, 23.294], [3.322, 2.313, 19.827], [8.279, 7.585, 18.799], [1.446, 3.589, 18.27], [2.536, 9.355, 23.341], [5.341, 9.346, 23.29], [2.854, 4.1, 21.517], [10.635, 4.11, 21.33], [4.169, 9.443, 19.678], [9.776, 2.403, 19.707], [2.537, 5.849, 23.335], [8.11, 0.6, 21.529], [6.636, 0.598, 22.917], [7.782, 9.351, 23.347], [10.153, 4.269, 19.006], [10.641, 0.602, 21.334], [6.592, 8.872, 18.835], [10.586, 2.362, 23.284], [2.86, 0.6, 21.526], [1.658, 0.714, 15.403], [5.391, 7.592, 21.332], [8.113, 7.605, 21.536], [6.71, 6.411, 15.492], [4.587, 0.925, 17.955], [7.807, 1.129, 18.706], [5.384, 4.096, 21.324], [2.53, 2.354, 23.336], [10.314, 7.394, 17.971], [5.987, 0.26, 19.216], [1.382, 9.646, 19.461], [2.818, 0.544, 19.002], [10.643, 7.616, 21.341], [5.186, 7.177, 16.839], [8.107, 4.106, 21.524], [3.975, 5.849, 21.807], [7.778, 2.351, 23.335], [9.225, 5.855, 21.82], [1.387, 4.103, 22.914], [2.977, 4.236, 19.253], [5.39, 0.593, 21.329], [10.476, 0.748, 13.16], [5.34, 5.842, 23.286], [4.948, 7.537, 18.838], [9.741, 2.027, 15.689], [3.261, 7.244, 15.94], [6.43, 1.475, 14.288], [5.335, 2.35, 23.283], [6.301, 5.584, 13.531], [8.12, 3.955, 18.237], [1.392, 7.605, 22.924], [1.387, 0.604, 22.918], [1.428, 5.619, 19.589], [3.976, 9.35, 21.812], [7.782, 5.848, 23.345], [9.22, 2.355, 21.81], [9.161, 5.915, 19.758], [10.592, 9.363, 23.305], [3.971, 2.35, 21.806], [1.524, 6.387, 15.929], [10.107, 4.377, 16.932], [1.26, 1.18, 17.995], [8.215, 3.588, 16.152], [6.965, 2.045, 19.521], [6.632, 4.099, 22.912], [10.093, 0.446, 19.007], [9.229, 9.355, 21.824], [2.861, 7.602, 21.529], [6.572, 4.253, 19.376], [2.943, 7.657, 18.004], [8.556, 5.422, 15.187], [0.777, 8.764, 12.274], [9.516, 10.26, 17.275], [1.263, 7.598, 19.27], [4.05, 5.919, 19.754], [4.939, 2.816, 16.557], [6.8, 8.092, 14.222], [4.891, 3.85, 18.396], [2.673, 0.254, 13.038], [6.755, 1.907, 16.221], [5.243, 7.515, 12.354], [6.617, 6.255, 19.142], [1.127, 2.884, 16.306], [9.199, 9.215, 19.744], [10.05, 6.666, 16.01], [2.745, 8.081, 12.139], [10.138, 8.411, 15.092], [10.054, 10.366, 15.395], [8.041, 7.234, 16.863], [0.723, 3.78, 14.537], [0.963, 4.993, 11.14], [5.182, 3.226, 14.375], [9.937, 2.763, 13.526]]}, "run_times": ["melt and quench of 2 cells with the learned potential PET-MAD, 64 runs (166 atoms): 2,075 to 6,027 s each on 4 vCPUs (AMD EPYC, Intel Xeon).", "r²SCAN relaxation, 120 runs (166 atoms): 161 to 1,134 s each on 16 vCPUs (AMD EPYC, Intel Xeon).", "HSE06 single point, 3 runs (166 atoms): 475 to 554 s each on 16 vCPUs (AMD EPYC)."]}